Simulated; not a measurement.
{"formula": "Sc5ZrCu4", "space_group": "P4/mmm", "property": "Bader charges", "method": {"name": "r²SCAN, with Bader's analysis of the density", "program": "our DFT code", "known_error": "In our tests on over 100 crystals, our DFT code's and VASP's mean charges of an element differed by 0.01 e in the median, and by about 0.3 e at most, in perchlorates, where our DFT code's match a calculation with all the electrons."}, "notes": ["Sites are numbered by element in the order of the structure's list, and are given only where an element's atoms differ by 0.05 e or more.", "A Bader charge is not an oxidation state: in a salt it's usually smaller, and in an alloy it also counts how the atoms share the space.", "Our own script averages the atoms' charges, and gives any maximum of the density on a bond between two like atoms of a non-metal or metalloid to those atoms.", "Electrons between the atoms, as in an electride, count as an atom's unless the density has a maximum there."], "caution": "The crystal's structure or ground state is in some doubt; see the notes after the results.", "structure": {"cell": {"a": 3.225, "c": 17.607}, "sites": [["Sc", "1a", 0, 0, 0], ["Sc", "2g", 0, 0, 0.1843], ["Sc", "2g", 0, 0, 0.3698], ["Zr", "1d", 0.5, 0.5, 0.5], ["Cu", "2h", 0.5, 0.5, 0.0915], ["Cu", "2h", 0.5, 0.5, 0.2767]], "relaxed_in": "r²SCAN", "starting_structure": "a calculated one from the Alexandria database"}, "values": {"mean_charges_e": {"Sc": 1.4, "Zr": -0.86, "Cu": -1.54}, "charges_of_unlike_sites_e": {"Sc1": 1.49, "Sc2": 1.5, "Sc3": 1.27, "Cu1": -1.5, "Cu2": -1.58}, "mean_basin_volumes_Å3": {"Sc": 12.2, "Zr": 31.1, "Cu": 22.7}}, "ground_state": {"method": "r²SCAN", "program": "our DFT code", "energy_above_hull_meV_per_atom": 20, "magnetic_order": "antiferromagnetic", "kind_of_order_is_decided_in_this_method": false}, "notes_on_the_results": {"notes": ["The remaining notes are on the crystal's structure and ground state.", "The magnetic order is undecided, since the lowest states are too close to rank with confidence. Only some starts reach its moments, and DFT often gives such a metal moments that the real one lacks, so this one's may not be real."]}, "run_times": {"this_property": ["Our DFT code, r²SCAN single point with Bader charges (20 atoms, 256 k-points, spin-polarised): 72 s on 16 vCPUs (AMD EPYC)."]}}